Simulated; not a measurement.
{"formula": "ScCuB", "space_group": "Cmcm", "property": "electric field gradients and quadrupole couplings", "method": {"name": "r²SCAN", "program": "dft", "known_error": "In our tests on 74 crystals, 83 quadrupole couplings of various elements lay typically 10% from the measured ones, and within 25% four times in five, though small ones can be far off."}, "notes": ["The gradients are for atoms at rest. Vzz is the tensor's principal value of largest size. A coupling is the size of eQVzz/h, for the isotope's tabulated quadrupole moment Q (Stone, IAEA, INDC(NDS)-0833, 2021)."], "caution": "Some of these results are doubtful; see the notes after them.", "values": {"sites": {"Sc": {"Vzz_1e21_V_per_m2": -0.69, "asymmetry": 0.02, "isotope": "45Sc", "quadrupole_coupling_size_MHz": 3.68, "highest_NQR_line_MHz": 0.788}, "Cu": {"Vzz_1e21_V_per_m2": -2.33, "asymmetry": 0.29, "Vzz_axis": "along b (along its bonds to B and Sc)", "isotope": "63Cu", "quadrupole_coupling_size_MHz": 12.4, "highest_NQR_line_MHz": 6.28}, "B": {"Vzz_1e21_V_per_m2": -0.58, "asymmetry": 0.36, "isotope": "11B", "quadrupole_coupling_size_MHz": 0.566, "highest_NQR_line_MHz": 0.289}}}, "structure": {"cell": {"a": 3.439, "b": 13.923, "c": 3.13}, "sites": [["Sc", "4c", 0, 0.0996, 0.25], ["Cu", "4c", 0, 0.2951, 0.25], ["B", "4c", 0, 0.4701, 0.25]], "relaxed_in": "r²SCAN", "starting_structure": "a calculated one from the Alexandria database"}, "ground_state": {"method": "r²SCAN", "program": "dft", "energy_above_hull_meV_per_atom": 68, "magnetic_order": "none"}, "notes_on_the_results": {"notes": ["By Löwdin's projections, Cu's d orbitals hold 9.71 electrons, and dxy + dx²−y² − (dxz + dyz)/2 − dz² is +0.02, with z along the axis of Vzz. These counts move charge from anions to cations, so they compare only between sites with like neighbours, and to about 0.03 electron. A positive imbalance makes Vzz more positive, but uneven p orbitals, which aren't counted, often outweigh it.", "At Sc and B, a coarser mesh of k-points may change the gradient by up to a quarter, or by 0.04 × 10²¹ V/m² where it is small."]}, "run_times": {"this_property": ["r²SCAN single point with electric field gradients (6 atoms, 4,992 k-points): 14 s on 16 vCPUs (AMD EPYC).", "r²SCAN single point with electric field gradients (6 atoms, 2,500 k-points): 24 s on 4 vCPUs (AMD EPYC).", "r²SCAN single point (6 atoms, 1,152 k-points): 15 s on 4 vCPUs (AMD EPYC).", "Together these used 6.3 vCPU-minutes."]}}